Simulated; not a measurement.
{"formula": "BiMg2O2(PO4)", "space_group": "Pnma", "property": "point defect", "of": {"defect": "Ho on Bi's site"}, "method": {"name": "r²SCAN supercell at one k-point, searched from several starting structures in PBEsol, corrected for its size, and set against HSE06's band edges, with the 4f electrons of Ho held in the core, as many as Ho³⁺ has", "program": "VASP 6.6.1, with our DFT code for the band edges and the permittivity, and pydefect 0.10.1 for the correction", "known_error": "This sort of defect wasn't checked systematically, but donors' levels deeper than 0.1 eV were 0.4 eV from measured ones on average, and anion vacancies' 0.6 eV; any level at which the 4f shell of Ho gains or loses an electron is missing, and so is any charge that needs one, and localised holes were up to 0.8 eV too deep; formation energies were 0.5 eV off for Schottky and Frenkel pairs, nearly all in halides, and a like calculation of neutral oxygen vacancies was 0.8 eV off."}, "notes": ["Charges from +2 to −2 were calculated, in a supercell of 80 atoms whose images lie 9.4 Å apart. There, at one mean-value k-point, away from Γ, VASP relaxed 14 defect structures with PBEsol, and then, with r²SCAN, the best at each charge that the defect held. A relaxation stops, often at its first step in the second functional, once it is predicted to gain under 4 meV more in the first or 8 meV in the second, and that gain is counted. One that runs out of steps may have up to 50 meV left. The size correction (after Kumagai and Oba) uses a static permittivity of 7.6 to 16.2 by axis.", "The 4f electrons of Ho are held in the core, so any band edge, level or trapping that they would bring is left out.", "O₂ is taken as no richer than at 1000 K and 1 bar, and all else is at 0 K.", "An electron that might trap itself beside it wasn't sought. This Ho has no valence electron left to give once the defect's charge is 0, so at +2 the further holes are on the host's atoms. Only the nearest neighbours are listed, so longer bonds may be left out. In such a compound of Bi, HSE06's gap may be too wide as well as too narrow, and the levels' depths err with it. The edges' error also passes into the formation energies of charged states, and of those with a shallow or localised carrier.", "The remaining notes are on the crystal's structure and ground state.", "With spin–orbit coupling a gap in r²SCAN is usually too narrow, so it needn't be nearer the real one than the gap without."], "caution": "Some of these results are doubtful; see the notes after them.", "values": {"host_band_gap_eV": 5.08, "stable_charges": [2, 1, 0], "transition_levels": [{"charges": "+2/+1", "above_valence_band_eV": null, "below_conduction_band_eV": null}, {"charges": "+1/0", "above_valence_band_eV": 1.02, "below_conduction_band_eV": 4.06, "kind": "hole localised at the defect"}], "formation_energy_with_fermi_level_at_valence_band_top_eV": {"+2": 0.29, "+1": 0.36, "0": 1.39}, "formation_energy_with_fermi_level_in_mid_gap_eV": 1.39, "growth_for_these_energies": {"favours_the_defect": "most", "chemical_potentials_from_elements_at_0_K_eV": {"Ho": -8.49, "Bi": -1.56}, "in_equilibrium_with": ["solid MgO from the Materials Project", "solid HoPO₄ from the Materials Project"]}, "unpaired_electrons_outside_4f_shells": {"+2": 0, "+1": 1, "0": 0}, "capture_of_a_carrier": {"charge_before": 1, "captures": "electron", "zero_phonon_line_eV": 4.06, "relaxation_energy_eV": 1.06, "mean_phonon_energy_meV": 55, "huang_rhys_factor": 19.5, "classical_barrier_to_nonradiative_capture_eV": 2.11, "emission_peak_if_radiative_eV": 3.0, "emission_width_at_300_K_eV": 0.64}}, "structure": {"cell": {"a": 11.901, "b": 5.286, "c": 7.808}, "sites": [["Bi", "4c", 0.0971, 0.25, 0.0088], ["Mg", "4c", 0.4011, 0.25, 0.1906], ["Mg", "4c", 0.4058, 0.25, 0.7984], ["P", "4c", 0.1983, 0.25, 0.4823], ["O", "4c", 0.2551, 0.25, 0.3068], ["O", "4c", 0.284, 0.25, 0.6274], ["O", "8d", 0.0045, 0.5019, 0.8281], ["O", "8d", 0.1245, 0.0077, 0.4946]], "relaxed_in": "r²SCAN", "starting_structure": "a calculated one from the Materials Project"}, "ground_state": {"method": "r²SCAN", "program": "our DFT code", "energy_above_hull_meV_per_atom": 0, "magnetic_order": "none"}, "notes_on_the_results": {"notes": ["Aligned by the mean electrostatic potential, HSE06's valence-band top lies 0.57 eV below r²SCAN's, and its conduction-band bottom 0.22 eV above r²SCAN's, whose gap is 4.29 eV with the supercell's settings. These values leave out spin–orbit coupling, which narrows the ground state's gap by 0.45 eV. Unless it is said below, a deep level stays put while those edges move, so its depth changes by that edge's shift.", "The level (+2/+1) isn't settled, since if the localised hole comes out too deep, it comes out too near the valence band. The crossing (+2/0) doesn't depend on that, and lies 0.55 eV above the valence-band top. At the level (+1/0) the hole is localised on a pair of O that were 2.64 Å apart. Its energy is taken from the orbital that it empties, in the distorted cell with that orbital filled, since r²SCAN would spread it out, and moves with the valence-band top from r²SCAN to HSE06.", "At a charge of 0, it has 5 O at 2.17 to 2.57 Å, where Bi had 4 O at 2.19 to 2.23 Å. At a charge of +2, it has 6 O at 2.24 to 2.71 Å, where Bi had 4 O at 2.19 to 2.23 Å, and lies 0.4 Å off the site, and two O have formed a bond of 1.54 Å. At a charge of +1 the defect has the localised hole. It is shared by two O, which close from 2.64 to 2.50 Å and hold 38% and 29% of its orbital.", "At a charge of +1 the defect can capture an electron from the conduction-band bottom, which frees 4.06 eV. The atoms then move, by 2.6 amu^½ Å in mass-weighted distance, and give 1.06 eV to phonons, so the emission peaks at 3.00 eV. Of that relaxation, 0.40 eV is the correction for the cell's size, mostly for the ions' polarisation beyond it. The motion and its forces are only those within the cell. By the forces that set off that motion, the phonons' mean energy is 55 meV, and so the Huang–Rhys factor is 19. That makes the band 0.57 eV wide at half its height in the cold, and 0.64 eV at 300 K. The two states' parabolas cross 2.1 eV up, which is the classical barrier to capture without light. Any error in HSE06's gap passes into these energies. Stiff modes rule the phonons' mean energy, so the Huang–Rhys factor is a lower bound. This isn't the light of a transition within Ho's own d or f shells, which wasn't calculated. The electron is taken from its band's edge, though by this method it first traps itself in this crystal, by 0.45 eV, which would lower the zero-phonon line by as much. In our tests in GaN, this method's emission peaks were 0.15 to 0.9 eV too low.", "By this method a hole also traps itself in the perfect crystal, by 0.78 eV, so no more than the rest of its depth binds it to the defect.", "These numbers aren't settled, and are only for information. Counted from the valence-band top, the runs put the level (+2/+1) at 0.07 eV.", "The remaining notes are on the crystal's structure and ground state.", "The ground state's band edges weren't searched for again with spin–orbit coupling, so its gap with that may be too wide.", "Without spin–orbit coupling, a wide gap in r²SCAN of an oxide of Bi is typically within about 10% of the measured edge of absorption."]}, "run_times": {"this_property": ["Our DFT code, r²SCAN single point (40 atoms, 24 k-points): 18 s on 4 vCPUs (AMD EPYC).", "Our DFT code, HSE06 single point with band energies (40 atoms, 18 k-points, bands at 3 k-points): 3.0 min on 16 vCPUs (AMD EPYC).", "Our DFT code, r²SCAN single point with band energies (40 atoms, 54 k-points, bands at 4 k-points): 22 s on 16 vCPUs (Intel Xeon).", "Our DFT code, r²SCAN DFPT Γ-point phonons, permittivity and Born charges with their ground state (40 atoms, 24 k-points, further k-points of its own for the field's response): 3.3 min on 16 vCPUs (AMD EPYC).", "pydefect, finite-size charge corrections, 20 runs: 2 to 3 s each on 4 vCPUs, summing to 49 s.", "Its runs, timed or not, include those on the perfect crystal, and any on an element, but not those behind its hull of competing phases."]}}